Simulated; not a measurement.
{"formula": "Ni(CO3)(O2)", "space_group": "P1", "property": "magnetic ground state among collinear orders", "method": {"name": "r²SCAN+U+rVV10 (U = 2.4 eV on Ni)", "program": "dft", "known_error": "On oxides and halides with a U in our tests, it told rightly whether a magnet has a net moment or is an antiferromagnet in 158 of 184, missed measured ordered moments by 0.3 μB on average, and gave an order to 10 of 11 that really have none. Its competing phases and elements may have used any of our builds. Put on one zero, their energies agreed within 0.13 meV per atom in nine of ten, but about one magnetic run in fifty ended in another state."}, "notes": ["The moments are spins alone, and a site's is that within a sphere whose radius is about 0.4 of its atom's shortest bond.", "A label such as O1 counts that element's sites, in the structure's order.", "In our tests on oxides, the gap in r²SCAN with a U missed measured ones by 0.5 eV on average, and was about as often too wide as too narrow."], "caution": "Some of these results are doubtful; see the notes after them.", "structure": {"cell": {"a": 3.1, "b": 4.473, "c": 5.8, "alpha": 80.76, "beta": 82.14, "gamma": 86.7}, "sites": [["Ni", "1a", 0, 0, 0], ["C", "1a", 0.5798, 0.433, 0.096], ["O", "1a", 0.0431, 0.7013, 0.5702], ["O", "1a", 0.1497, 0.9183, 0.6466], ["O", "1a", 0.4975, 0.31, 0.9164], ["O", "1a", 0.492, 0.7194, 0.0993], ["O", "1a", 0.782, 0.2736, 0.2485]], "relaxed_in": "r²SCAN+U+rVV10 (U = 2.4 eV on Ni)", "starting_structure": "a calculated one from the Alexandria database"}, "values": {"magnetic_order": "antiferromagnetic", "kind_of_order_is_decided_in_this_method": true, "net_moment_μB_per_formula_unit": 0.0, "site_moments_μB": {"Ni": [1.64, -1.64], "O1": [0.61, -0.61], "O2": [0.48, -0.48], "O3": [0.05, -0.05], "O4": [0.04, -0.04], "O5": [0.05, -0.05]}, "list_of_orders": [{"order": "the ground state's order (spins opposed in none of the Ni–Ni pairs at 3.10 Å, none at 4.47 Å and all at 5.80 Å)", "energy_meV_per_magnetic_atom": -0.7}, {"order": "parallel spins on Ni with O1 and O2 opposed", "energy_meV_per_magnetic_atom": 0}, {"order": "spins opposed in none of the Ni–Ni pairs at 3.10 Å, all at 4.47 Å and all at 5.80 Å", "energy_meV_per_magnetic_atom": 1.0}, {"order": "spins opposed in none of the Ni–Ni pairs at 3.10 Å, all at 4.47 Å and none at 5.80 Å", "energy_meV_per_magnetic_atom": 2.5}, {"order": "spins opposed in all of the Ni–Ni pairs at 3.10 Å, all at 4.47 Å and none at 5.80 Å", "energy_meV_per_magnetic_atom": 7.4}]}, "ground_state": {"method": "r²SCAN+U+rVV10", "program": "dft", "energy_above_hull_meV_per_atom": 144}, "notes_on_the_results": {"notes": ["By their coarse meshes of k-points, the list's energies can be several meV off.", "The crystal holds O₂ or O₃ units that are hardly reduced. They gain from oxygen's fitted energy without having reacted, so it looks more stable than it is.", "Spins are parallel out to 5.59 Å, and opposed in all of the Ni–Ni pairs at 5.80 Å and in half at 6.20 Å. The spins form alternating (001) layers, 5.7 Å apart.", "This is the lowest state found from 67 collinear starts. The list's distances and energies, per Ni, are from rougher runs with fewer k-points, on one structure close to the final one. With the two compared states relaxed and with the full k-points, this state lies 0.6 meV per Ni below the state whose large Ni spins are parallel. Spins are opposed in all of the contacts between its O₂ radicals and their nearest Ni atoms, at 2.12 Å. In the list, each spin on O was started as it lies to its nearest metal spin in this state, unless it has other directions. The list leaves out further states."]}}